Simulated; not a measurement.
{"material": "amorphous Si₇₀Mg₃₀ oxynitride with 31% N", "nominal_atomic_percent": {"Mg": 12.14, "N": 18.46, "O": 41.09, "Si": 28.32}, "how_its_cells_were_made": "The learned potential PET-MAD-S 1.6 cooled 6 melts of about 98 atoms (starting temperature 3400 to 4000 K) at 75 to 88 K/ps, with its pressure corrected to DFT's, to 45% of their starting temperature, and then to 300 K in a few ps. VASP, in r²SCAN+rVV10 without spin, then relaxed each glass's atoms and volume at 0 K. Springs kept the hot anions from pairing. So fast a quench leaves more disorder than a real glass has, and the composition may really crystallise or unmix.", "cell": "Number 3 of 6. One cell's values scatter about the glass's.", "atoms_in_the_cell": {"Mg": 12, "N": 18, "O": 39, "Si": 27}, "structure": {"method": "A learned potential's quench, last relaxed in r²SCAN+rVV10 by our DFT code.", "cubic_cell_side_angstrom": 10.565, "positions_angstrom": {"Mg": [[3.32, 6.58, 7.28], [7.49, 9.45, 3.17], [4.02, 3.01, 1.94], [8.67, 6.12, 2.65], [6.71, 0.91, 8.75], [2.69, 5.45, 9.82], [6.06, 7.29, 8.73], [2.97, 0.16, 0.56], [5.13, 1.33, 4.11], [7.73, 3.54, 4.16], [9.22, 7.59, 8.4], [1.56, 8.44, 8.8]], "N": [[5.79, 0.35, 5.69], [8.3, 1.63, 4.88], [2.35, 0.04, 6.46], [2.31, 4.82, 7.8], [3.38, 7.31, 9.18], [0.01, 2.14, 0.06], [3.3, 2.09, 8.31], [0.68, 1.22, 4.39], [6.32, 8.48, 7.13], [4.87, 1.43, 0.46], [9.35, 10.43, 2.92], [8.68, 7.18, 6.49], [3.81, 4.59, 3.18], [7.8, 1.83, 0.87], [0.11, 6.19, 8.96], [4.08, 8.59, 5.66], [8.9, 1.37, 9.07], [8.96, 4.16, 10.15]], "O": [[1.84, 7.9, 6.9], [8.53, 5.23, 4.58], [4.21, 4.1, 9.96], [5.57, 7.7, 0.14], [6.05, 5.41, 8.47], [9.77, 6.28, 1.11], [1.66, 2.66, 6.31], [3.43, 6.3, 1.03], [6.46, 4.24, 0.42], [6.18, 0.37, 2.63], [0.15, 5.44, 6.21], [7.91, 0.18, 7.27], [5.79, 3.3, 4.27], [4.67, 5.88, 5.43], [8.2, 4.14, 2.32], [1.56, 8.83, 4.44], [6.83, 10.06, 0.15], [1.09, 4.56, 0.23], [2.7, 2.45, 0.4], [4.58, 10.29, 7.98], [3.32, 1.57, 3.27], [8.02, 9.49, 5.13], [1.37, 0.34, 1.94], [10.09, 9.36, 8.37], [0.52, 8.44, 2.09], [10.35, 0.89, 6.8], [2.27, 10.32, 9.25], [7.6, 8.04, 1.87], [1.21, 2.91, 2.4], [5.83, 2.68, 8.93], [3.39, 8.96, 0.97], [10.08, 7.09, 4.11], [9.81, 10.14, 0.45], [6.52, 7.64, 4.59], [4.34, 7.29, 3.24], [10.48, 3.58, 8.05], [3.98, 3.54, 5.99], [7.8, 7.82, 9.67], [1.87, 6.46, 3.21]], "Si": [[3.9, 7.71, 0.16], [0.61, 5.07, 7.73], [2.39, 8.96, 5.83], [7.9, 3.6, 0.86], [4.56, 4.33, 4.68], [2.86, 3.34, 7.15], [4.17, 2.43, 9.78], [1.16, 1.19, 6.02], [4.91, 7.37, 4.73], [9.45, 0.18, 7.92], [5.82, 4.25, 9.48], [9.59, 0.93, 4.12], [1.73, 1.51, 3.08], [1.21, 3.03, 0.78], [7.45, 0.4, 5.7], [6.35, 0.82, 1.09], [9.49, 6.19, 5.44], [0.89, 7.69, 3.48], [9.23, 1.08, 0.19], [3.36, 6.11, 2.66], [5.2, 9.6, 6.59], [9.74, 2.91, 9.29], [7.06, 8.37, 0.4], [10.16, 5.44, 10.42], [10.55, 9.93, 1.89], [3.07, 0.41, 8.02], [7.43, 8.1, 5.95]]}}, "density": {"method": "The volume that VASP's r²SCAN+rVV10 gave after the learned potential's quench.", "known_error": "It was 4% from the measured density (root mean square) in 45 oxide glasses and dense films.", "g_per_cm3": 2.71}, "thermal_conductivity": {"method": "Calculated by the harmonic theory of Allen and Feldman, in r²SCAN+rVV10 without spin, by our plane-wave PAW DFT code. That relaxed the cell's atoms again at its volume, to 0.003 eV/Å, and found its force constants by perturbation theory, at 500 eV and Γ. They were interpolated to 4×4×4 wavevectors, with the long-ranged forces of the Born charges. A mode's diffusivity sums its couplings to the others by the heat flux, and we gave that sum's delta function a Gaussian's standard deviation of 1.6 meV, which is four spacings of the lower half of the modes. The modes have Bose–Einstein statistics, and the structure is frozen at every temperature. Anharmonicity, the long free paths of sound waves, any electrons' heat and a film's interfaces are left out.", "known_error": "It usually reads low, and it failed its check on films. For about 55 bulk oxide glasses at room temperature, it gave a median 0.8 of the measured value, and 0.65 to 1.1 for eight in ten. About a quarter of those were measured as diffusivities, which we multiplied by our own heat capacities. For 19 oxide and nitride films the median was 0.8 too, but that range was 0.5 to 1.6, and it predicted the changes between one laboratory's films no better than assuming none. In–Zn and In–Ga–Zn oxides read 0.45 to 0.75, and no oxide of Hf or Zr could be checked. Other temperatures are nearly unchecked, and the cold values can be much lower still, as Si₃N₄'s was at 100 K.", "at_300_k_w_per_m_k": 1.06, "along_x_y_and_z_at_300_k_w_per_m_k": [1.15, 0.995, 1.04], "by_temperature_w_per_m_k": {"100 K": 0.477, "150 K": 0.705, "200 K": 0.865, "250 K": 0.978, "300 K": 1.06, "400 K": 1.17, "500 K": 1.24, "600 K": 1.28}}, "dielectric_response": {"method": "Perturbation theory in r²SCAN+rVV10 by our DFT code, on a shifted 2×2×2 mesh, with the ions' part from the harmonic modes at Γ. One soft mode can dominate that part in a cell.", "known_error": "These weren't themselves checked against measurements. In 356 oxide cells both constants were a median 2% above those of a method in VASP, whose static constant erred by about 25% against measured oxides. That one was 1.6 to 1.8 times too high for five of nine films with much La or Zr, and only 0.4 to 0.6 of the four highest measured constants, those of Nb₂O₅, SrTa₂O₆, LaLuO₃ and a bismuth borate.", "electronic_dielectric_constant": 2.88, "static_dielectric_constant": 7.34, "mean_born_charges_e": {"Mg": 2.07, "N": -2.1, "O": -1.8, "Si": 3.08}}, "run_times": ["r²SCAN+rVV10 relaxation, perturbation theory with a field and Allen–Feldman sums in our DFT code (96 atoms): 350 s on 16 vCPUs (AMD EPYC)."]}